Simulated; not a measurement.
{"formula": "Sr3CaO4", "space_group": "Cmmm", "property": "point defect", "of": {"defect": "Li on Ca's site"}, "method": {"name": "HSE06 supercell at one k-point, with the atoms held where r²SCAN left them after a search in PBEsol, and corrected for its size", "program": "VASP 6.6.1, with our DFT code for the band gap and the permittivities, and pydefect 0.10.1 for the correction", "known_error": "Only two deep acceptors' levels were checked, which were 0.06 and 0.13 eV deeper than measured; it binds localised holes less deeply than our study in r²SCAN, by up to 2 eV in the widest gaps."}, "notes": ["Charges from +3 to −1 were calculated, in a supercell of 48 atoms whose images lie 9.5 Å apart. There, at one mean-value k-point, away from Γ, VASP relaxed 18 defect structures with PBEsol, and then, with r²SCAN, the best at each charge that the defect held. A relaxation stops, often at its first step in the second functional, once it is predicted to gain under 4 meV more in the first or 8 meV in the second, and that gain is counted. One that runs out of steps may have up to 50 meV left. The size correction (after Kumagai and Oba) uses a static permittivity of 17.9 to 18.6 by axis.", "This Li has no valence electron left to give once the defect's charge is −1, so at +1 the further holes are on the host's atoms. Only the nearest neighbours are listed, so longer bonds may be left out.", "The remaining notes are on the crystal's structure and ground state.", "The gap in r²SCAN is typically 20 to 30% too narrow, by our tests."], "caution": "Some of these results are doubtful; see the notes after them.", "values": {"host_band_gap_eV": 4.81, "stable_charges": null, "transition_levels": [{"charges": "+2/+1", "above_valence_band_eV": null, "below_conduction_band_eV": null}, {"charges": "+1/0", "above_valence_band_eV": null, "below_conduction_band_eV": null}, {"charges": "0/-1", "above_valence_band_eV": null, "below_conduction_band_eV": null}]}, "structure": {"cell": {"a": 7.181, "b": 10.146, "c": 3.587}, "sites": [["Sr", "2a", 0, 0, 0], ["Sr", "4f", 0.25, 0.25, 0.5], ["Ca", "2b", 0.5, 0, 0], ["O", "4h", 0.2589, 0, 0.5], ["O", "4i", 0, 0.2551, 0]], "relaxed_in": "r²SCAN", "starting_structure": "a calculated one from the Alexandria database"}, "ground_state": {"method": "r²SCAN", "program": "our DFT code", "energy_above_hull_meV_per_atom": 27, "magnetic_order": "none"}, "notes_on_the_results": {"notes": ["VASP then ran HSE06 on four of the defect's structures and on the perfect cell, with the atoms held. Those are the states that were stable in r²SCAN or might become so, and the hybrid hasn't tested any other charge. The valence-band top is the perfect cell's highest level, moved by r²SCAN's step from its k-point to the true top, and the gap of 4.8 eV is HSE06's by our DFT code.", "The study in r²SCAN has these doubts. The closed shell at a charge of +1 came out unstable beside a stable open one, from whose structure it wasn't started. So a lower form or spin of it may have been missed, and its energy and levels aren't settled. By this method a hole also traps itself in the perfect crystal, by 0.36 eV, so no more than the rest of its depth binds it to the defect. The hybrid ran only on its structures, so a level beside a charge of +1 isn't settled here either.", "As the Fermi level rises through the gap, the defect's charge seems to go from +2 to +1, then 0, then −1. (+2/+1) isn't settled, and came out 0.35 eV above the valence-band top and 4.47 eV below the conduction-band bottom. (+1/0) isn't settled: at a charge of 0, the study in r²SCAN, with self-interaction taken out, traps its hole, and the hybrid binds it less than that study does, and by under 0.6 eV if at all, on a structure from that study. The charge of +1 may not be stable at all, since the state at a charge of 0 may lie lower. (0/−1) isn't settled: at a charge of 0, the study in r²SCAN, with self-interaction taken out, traps its hole, and the hybrid binds it less than that study does, and by under 0.6 eV if at all, on a structure from that study. Whatever that state's energy, the charges +1 and −1 cross 0.44 eV above the valence-band top and 4.37 eV below the conduction-band bottom, so the acceptor level is at least that deep.", "Counting from the valence-band top, the study from r²SCAN's energies, in the same gap, has (+2/0) unsettled at 0.18 eV; (0/−1) at 0.92 eV. That study's energy at a charge of 0 isn't plain r²SCAN's, whose self-interaction tends to spread a carrier. The trapped hole's energy is taken from its orbital, as calculated in the same structure without that carrier. Not all of that study's levels are settled.", "At a charge of −1, it has 3 O at 2.16 to 2.28 Å, where Ca had 6 O at 2.49 Å (of which 3 O are now 3.02 to 3.06 Å away), and lies 0.5 Å off the site. At a charge of +1, it has 4 O at 1.95 to 2.35 Å, where Ca had 6 O at 2.49 Å (of which 2 O are now 3.13 to 3.16 Å away), and lies 0.7 Å off the site, and one O atom has moved 2.4 Å off its site, and two O have formed a bond of 1.51 Å. At a charge of +2, with one unpaired electron and 81% of the atoms' spin on three O, it has 4 O at 1.96 to 2.30 Å, where Ca had 6 O at 2.49 Å (of which 2 O are now 3.06 to 3.22 Å away), and lies 0.7 Å off the site, and one O atom has moved 2.4 Å off its site, and two O have formed a bond of 1.45 Å.", "At a charge of +2, HSE06 leaves a force of 1.4 eV/Å, net of any in the perfect cell, on an atom, so that state might gain up to some tenths of an eV by relaxing. With self-interaction taken out, the study in r²SCAN traps a hole 0.92 eV from the valence-band top, at a charge of 0. Methods can differ by half an eV or more on such a carrier, even on one structure.", "These further numbers aren't settled. A state at a charge of 0 isn't counted, since a carrier is bound less than in r²SCAN with its self-interaction taken out. If it is counted, then by HSE06's own states, at +2, +1, 0 and −1, (+1/0) lies 0.38 eV above the valence-band top, and (0/−1) lies 0.51 eV above the valence-band top.", "HSE06 often makes so wide a gap too narrow, by a few tenths of an eV or, in the widest, by over 2 eV, so levels may lie further from one edge or both than is given, and one just inside the true gap may be missed."]}, "run_times": {"this_property": ["Our DFT code, r²SCAN single point (8 atoms, 80 k-points): 5 s on 4 vCPUs (AMD EPYC).", "Our DFT code, HSE06 single point with band energies, 2 runs (8 atoms, 54 k-points, bands at 1 k-point): 17 to 18 s each on 16 vCPUs (AMD EPYC).", "Our DFT code, r²SCAN single point with band energies (8 atoms, 128 k-points, bands at 4 k-points): 6 s on 4 vCPUs (AMD EPYC).", "Our DFT code, r²SCAN DFPT Γ-point phonons, permittivity and Born charges with their ground state (8 atoms, 80 k-points, further k-points of its own for the field's response): 9 s on 16 vCPUs (AMD EPYC).", "pydefect, finite-size charge corrections, 33 runs: 2 to 5 s each on 4 vCPUs, summing to 84 s.", "Its runs, timed or not, include those on the perfect crystal, and the semilocal search for the defect's structures."]}}